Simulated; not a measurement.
{"formula": "Mn3Pd4Sn", "space_group": "I4/mmm", "property": "magnetic ground state among collinear orders", "method": {"name": "r²SCAN", "program": "dft", "known_error": "On metals of V to Ni other than oxides and halides in our tests, it told rightly whether a magnet has a net moment or is an antiferromagnet in 82 of 96, made strong magnets' net moments 14% too large on average, and gave moments to 13 of 22 that have no magnetic order. Its competing phases and elements may have used any of our builds. Put on one zero, their energies agreed within 0.13 meV per atom in nine of ten, but about one magnetic run in fifty ended in another state."}, "notes": ["The moments are spins alone, and a site's is that within a sphere whose radius is about 0.4 of its atom's shortest bond.", "A label such as Mn1 counts that element's sites, in the structure's order.", "The values with spin–orbit coupling rest on a further run, with no atom moved and the spins started along c. All the others leave it out.", "Moments that are too large can reverse the polarisation's sign, as they do in iron.", "In our tests r²SCAN made most magnetic metals' net moments too large, a few by over half. A weak moment can be several times too large, and even a large one may not be real.", "r²SCAN's large moments on Mn made several metals' volumes over 5% too large in our tests."], "caution": "Some of these results are doubtful; see the notes after them.", "values": {"magnetic_order": "ferrimagnetic", "kind_of_order_is_decided_in_this_method": false, "net_moment_μB_per_formula_unit": 4.6, "magnetisation_T": 0.43, "site_moments_μB": {"Mn1": 4.21, "Mn2": [4.18, -4.13], "Pd": [0.09, 0.05], "Sn": -0.04}, "spin_polarisation_at_fermi_level_percent": -12, "with_spin_orbit": {"sizes_of_spin_moments_μB": {"Mn": {"from": 4.11, "to": 4.23}}, "net_spin_moment_μB_per_formula_unit": 4.71}, "without_it_on_the_same_k_points": {"sizes_of_spin_moments_μB": {"Mn": {"from": 4.11, "to": 4.23}}, "net_spin_moment_μB_per_formula_unit": 4.72}, "list_of_orders": [{"order": "the ground state's order (spins opposed in all of the Mn2–Mn2 pairs at 2.94 Å and half of the Mn1–Mn2 pairs at 3.61 Å)", "energy_meV_per_magnetic_atom": -78}, {"order": "spins opposed in all of the Mn2–Mn2 pairs at 2.94 Å and all of the Mn1–Mn2 pairs at 3.61 Å", "energy_meV_per_magnetic_atom": -78}, {"order": "spins opposed in half of the Mn2–Mn2 pairs at 2.94 Å and none of the Mn1–Mn2 pairs at 3.61 Å", "energy_meV_per_magnetic_atom": -38}, {"order": "parallel spins", "energy_meV_per_magnetic_atom": 0}]}, "structure": {"cell": {"a": 4.136, "c": 14.559}, "sites": [["Mn", "2a", 0, 0, 0], ["Mn", "4e", 0, 0, 0.2499], ["Pd", "8g", 0, 0.5, 0.1286], ["Sn", "2b", 0, 0, 0.5]], "relaxed_in": "r²SCAN", "starting_structure": "a calculated one from the Alexandria database"}, "ground_state": {"method": "r²SCAN", "program": "dft", "energy_above_hull_meV_per_atom": 33}, "notes_on_the_results": {"notes": ["By their coarse meshes of k-points, the list's energies can be several meV off.", "The polarisation is averaged over about 0.1 eV, and is negative since it favours the minority spin.", "The crystal's relaxation moved far from the starting structure.", "The magnetic order is undecided, since the lowest states are too close to rank with confidence. One of them has opposed spins and no net moment, and the values are for another. Spins are opposed in all of the Mn2–Mn2 pairs at 2.92 Å and in half of the Mn1–Mn2 pairs at 3.64 Å.", "This is the lowest state found from 20 collinear starts. The list's distances and energies, per Mn, are from rougher runs with fewer k-points, on one structure close to the final one. With the two compared states relaxed and with the full k-points, this state lies 52 meV per Mn below parallel spins. The list leaves out further states, from −5.5 up.", "In its magnetic order, a distortion shifts atoms by up to 0.03 Å, which is averaged out in the structure that is given."]}}